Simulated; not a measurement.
{"formula": "Ba2Pb(AsO4)2", "space_group": "R-3m", "property": "effective masses", "method": {"name": "r²SCAN without spin–orbit coupling or phonons, as the bare bands' conductivity masses, averaged over each edge's carriers at 300 K", "program": "The DFT code and BoltzTraP2 26.3.1"}, "notes": ["A carrier's mass is the harmonic mean over directions.", "The distance to the next band is the least at one k-point, among the states within 0.1 eV of the edge.", "Spin–orbit coupling on its heavy atoms can change the masses markedly.", "Coordinates of k are in the reciprocal axes of the conventional cell.", "The remaining notes are on the crystal's structure and ground state.", "The gap in r²SCAN is typically 20 to 30% too narrow, by our tests.", "With spin–orbit coupling a gap in r²SCAN is usually too narrow, so it needn't be nearer the real one than the gap without."], "caution": "Some of these results are doubtful; see the notes after them.", "structure": {"cell": {"a": 5.744, "c": 21.023}, "sites": [["Ba", "6c", 0, 0, 0.2051], ["Pb", "3a", 0, 0, 0], ["As", "6c", 0, 0, 0.4037], ["O", "6c", 0, 0, 0.3243], ["O", "18h", 0.1608, 0.8392, 0.5687]], "relaxed_in": "r²SCAN", "starting_structure": "a calculated one, made by putting other elements into a structure from the Materials Project or the Crystallography Open Database and relaxing it with the learned potential PET-OMat"}, "values": {"electron_mass_mₑ": 0.97, "electron_masses_by_direction_mₑ": {"in the ab plane": 1.0, "along c": 0.86}, "electron_density_of_states_mass_mₑ": 2.4, "effective_density_of_conduction_states_at_300_K_per_cm3": 9.2e+19, "conduction_bottom_at": "zone-boundary point k = (0.5, 0, 0.5)", "distance_to_the_next_conduction_band_eV": 1.03, "hole_mass_mₑ": 3.1, "hole_masses_by_direction_mₑ": {"in the ab plane": 3.3, "along c": 2.8}, "hole_density_of_states_mass_mₑ": 10, "effective_density_of_valence_states_at_300_K_per_cm3": 8.4e+20, "valence_top_at": "near k = (0.14, 0.43, 1)", "distance_to_the_next_valence_band_eV": 0.32}, "ground_state": {"method": "r²SCAN", "program": "dft", "energy_above_hull_meV_per_atom": 11, "magnetic_order": "none"}, "notes_on_the_results": {"on_the_method": {"known_error": "We have no test on bands as narrow as its holes', whose masses depend strongly on the functional, and whose real carriers often hop as small polarons."}}, "run_times": {"this_property": ["r²SCAN single point with band energies, 2 runs (13 atoms, 4×4×4 k-mesh): 11 s (bands at 1 k-point) and 15 s (bands at 32 k-points) on 4 vCPUs (Intel Xeon).", "r²SCAN single point with band energies, 4 runs (13 atoms, 4×4×4 k-mesh): from 6 s (bands at 212 k-points) to 31 s (bands at 320 k-points) on 16 vCPUs, summing to 80 s.", "BoltzTraP2, band interpolation and Boltzmann transport (13 atoms, 3 bands, 463 irreducible k-points): 4 s on 4 vCPUs (AMD EPYC).", "Together these used 23 vCPU-minutes."]}}